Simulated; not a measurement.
{"formula": "K3B6O10Br", "space_group": "R3m", "property": "point defect", "of": {"defect": "O vacancy", "site": ["O", "3a", 0, 0, 0.6624]}, "method": {"name": "r²SCAN supercell at one k-point, searched from several starting structures in PBEsol, corrected for its size, and set against HSE06's band edges", "program": "VASP 6.6.1, with our DFT code for the band edges and the permittivity, and pydefect 0.10.1 for the correction", "known_error": "Seven anion vacancies' levels were 0.6 eV from measured ones on average; formation energies were 0.5 eV off for Schottky and Frenkel pairs, nearly all in halides, and a like calculation of neutral oxygen vacancies was 0.8 eV off."}, "notes": ["Charges from +2 to 0 were calculated, in a supercell of 80 atoms whose images lie 10.1 Å apart. There, at one mean-value k-point, away from Γ, VASP relaxed nine defect structures with PBEsol, and then, with r²SCAN, the best at each charge that the defect held. A relaxation stops, often at its first step in the second functional, once it is predicted to gain under 4 meV more in the first or 8 meV in the second, and that gain is counted. One that runs out of steps may have up to 50 meV left. The size correction (after Kumagai and Oba) uses a static permittivity of 4.9 to 5.1 by axis. Of three sites it is on the one that is lowest at a charge of +2, by 0.06 and 0.47 eV in PBEsol. Its other charges were started only there, and on another site its levels may differ.", "The remaining notes are on the crystal's structure and ground state.", "The gap in r²SCAN is typically 20 to 30% too narrow, by our tests."], "caution": "Some of these results are doubtful; see the notes after them.", "structure": {"cell": {"a": 10.114, "c": 8.859}, "sites": [["K", "9b", 0.1527, 0.8473, 0], ["B", "9b", 0.1501, 0.8499, 0.5538], ["B", "9b", 0.2461, 0.7539, 0.3359], ["O", "3a", 0, 0, 0.6624], ["O", "9b", 0.2222, 0.7778, 0.4928], ["O", "18c", 0.1002, 0.4328, 0.2572], ["Br", "3a", 0, 0, 0.2205]], "relaxed_in": "r²SCAN", "starting_structure": "a measured one from the Crystallography Open Database"}, "values": {"host_band_gap_eV": 6.65, "stable_charges": [2, 1, 0], "further_charges_may_be_stable": true, "transition_levels": [{"charges": "+2/+1", "above_valence_band_eV": 3.14, "below_conduction_band_eV": 3.52}, {"charges": "+1/0", "above_valence_band_eV": 3.14, "below_conduction_band_eV": 3.51}], "formation_energy_with_fermi_level_at_valence_band_top_eV": {"+2": -3.22, "+1": -0.08, "0": 3.06}, "formation_energy_with_fermi_level_in_mid_gap_eV": 3.06, "growth_for_these_energies": {"favours_the_defect": "most", "chemical_potentials_from_elements_at_0_K_eV": {"O": -4.37}, "in_equilibrium_with": ["solid KBr from the Materials Project", "solid K₂B₄O₇ from the Materials Project", "solid B₆O from the Materials Project"]}, "opposite_growth": {"chemical_potentials_from_elements_at_0_K_eV": {"O": -1.1}, "in_equilibrium_with": ["O₂ gas at 1000 K and 1 bar"], "adds_to_formation_energy_eV": 3.27}, "unpaired_electrons": {"+2": 0, "+1": 1, "0": 0}, "capture_of_a_carrier": {"charge_before": 1, "captures": "electron", "zero_phonon_line_eV": 3.51, "relaxation_energy_eV": 2.0, "mean_phonon_energy_meV": 94, "huang_rhys_factor": 21.2, "classical_barrier_to_nonradiative_capture_eV": 0.29, "emission_peak_if_radiative_eV": 1.51, "emission_width_at_300_K_eV": 1.05}}, "ground_state": {"method": "r²SCAN", "program": "our DFT code", "energy_above_hull_meV_per_atom": 0, "magnetic_order": "none"}, "notes_on_the_results": {"notes": ["Aligned by the mean electrostatic potential, HSE06's valence-band top lies 0.49 eV below r²SCAN's, and its conduction-band bottom 0.23 eV above r²SCAN's, whose gap is 5.93 eV with the supercell's settings. Unless it is said below, a deep level stays put while those edges move, so its depth changes by that edge's shift.", "At a charge of +2, its 3 nearest B (at first 1.53 Å away) move about 0.5 Å outwards. At a charge of +1, with one unpaired electron and 56% of the atoms' spin on three B, its 3 nearest B (at first 1.53 Å away) move about 0.2 Å outwards. At a charge of 0, its 3 nearest B (at first 1.53 Å away) move about 0.05 Å inwards.", "At a charge of +1 the defect can capture an electron from the conduction-band bottom, which frees 3.51 eV. The atoms then move, by 3.0 amu^½ Å in mass-weighted distance, and give 2.00 eV to phonons, so the emission peaks at 1.51 eV. Of that relaxation, 0.37 eV is the correction for the cell's size, mostly for the ions' polarisation beyond it. The motion and its forces are only those within the cell. By the forces that set off that motion, the phonons' mean energy is 94 meV, and so the Huang–Rhys factor is 21. That makes the band 1.02 eV wide at half its height in the cold, and 1.05 eV at 300 K. The two states' parabolas cross 0.29 eV up, which is the classical barrier to capture without light. Any error in HSE06's gap passes into these energies. Stiff modes rule the phonons' mean energy, so the Huang–Rhys factor is a lower bound. The electron is taken from its band's edge, though by this method it first traps itself in this crystal, by 0.92 eV, which would lower the zero-phonon line by as much. In our tests in GaN, this method's emission peaks were 0.15 to 0.9 eV too low.", "No run was made at a negative charge, since the search stops where PBEsol shows no level of the defect's own for more electrons, so such a state isn't ruled out.", "Br₂ and O₂ are taken as no richer than at 1000 K and 1 bar, and all else is at 0 K. With the Fermi level less than 1.61 eV above the valence-band top its energy is below zero, so it would form until it had pushed the Fermi level back.", "The charge +1 is stable by only 0.01 eV, which is within this method's error, so it may not be stable at all. HSE06 often makes so wide a gap too narrow, by a few tenths of an eV or, in the widest, by over 2 eV, so levels may lie further from one edge or both than is given, and one just inside the true gap may be missed. The edges' error also passes into the formation energies of charged states, and of those with a shallow or localised carrier."]}, "run_times": {"this_property": ["Our DFT code, r²SCAN single point (20 atoms, 54 k-points): 11 s on 4 vCPUs (AMD EPYC).", "Our DFT code, HSE06 single point (20 atoms, 3×3×3 k-mesh): 18 s on 16 vCPUs (Intel Xeon).", "Our DFT code, r²SCAN single point with band energies (20 atoms, 100 k-points, bands at 4 k-points): 15 s on 4 vCPUs (Intel Xeon).", "Our DFT code, r²SCAN DFPT Γ-point phonons, permittivity and Born charges with their ground state (20 atoms, 54 k-points, further k-points of its own for the field's response): 35 s on 16 vCPUs (AMD EPYC).", "pydefect, finite-size charge corrections, 9 runs: 1 to 4 s each on 4 vCPUs (AMD EPYC), summing to 23 s.", "Its runs, timed or not, include those on the perfect crystal, and any on an element, but not those behind its hull of competing phases."]}}